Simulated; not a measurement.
{"formula": "BaUCl6", "space_group": "R-3", "property": "band gap", "method": {"name": "HSE06, without phonons or spin–orbit coupling", "program": "dft", "known_error": "We have no test on such magnets, and in our tests on four magnetic dioxides of actinides HSE06 missed the measured gap by 0.3 eV on average."}, "notes": ["The least direct gap is taken within one spin.", "Spin–orbit coupling, which is left out, splits a partly filled f shell, and may change this gap markedly.", "Coordinates of k are in the reciprocal axes of the conventional cell.", "The remaining notes are on the crystal's structure and ground state.", "The ground state's moments on uranium are the spins alone, without the orbital moments that spin–orbit coupling brings. The real moments on uranium, and their order, may be quite different, or they may vanish.", "r²SCAN+U can choose the wrong magnetic order, or give one to a crystal that really has none."], "caution": "The crystal's structure or ground state is in some doubt; see the notes after the results.", "structure": {"cell": {"a": 6.872, "c": 19.933}, "sites": [["Ba", "3a", 0, 0, 0], ["U", "3b", 0, 0, 0.5], ["Cl", "18f", 0.0318, 0.3256, 0.4223]], "relaxed_in": "r²SCAN+U (U = 1 eV on uranium)", "starting_structure": "a calculated one from the Alexandria database"}, "values": {"band_gap_eV": 3.29, "gap_type": "indirect", "valence_top_at": "zone-boundary point k = (0, 0.5, 1)", "conduction_bottom_at": "zone-boundary point k = (0.5, 0, 0.5)", "least_direct_gap_eV": 3.34, "least_direct_gap_at": "zone-boundary point k = (0, 0.5, 1)", "band_gap_with_spin_orbit_eV": null, "sizes_of_the_largest_moments_within_atomic_spheres_μB": {"U": 1.88}}, "ground_state": {"method": "r²SCAN+U", "program": "dft", "energy_above_hull_meV_per_atom": 34, "band_gap_eV": 1.9, "band_gap_with_spin_orbit_eV": 1.56, "magnetic_order": "ferromagnetic", "kind_of_order_is_decided_in_this_method": false}, "notes_on_the_results": {"notes": ["Both edges belong to the majority spin.", "HSE06 with spin–orbit coupling isn't set up here for magnets. The change that the coupling makes in r²SCAN+U would leave a gap of 2.95 eV, but what it does to this partly filled shell there needn't hold in HSE06.", "The remaining notes are on the crystal's structure and ground state.", "The magnetic order is undecided, since the lowest states are too close to rank with confidence."]}, "run_times": {"this_property": ["HSE06 single point with band energies, 2 runs (8 atoms, 3×3×3 k-mesh, bands at 3 k-points, spin-polarised): 1.7 to 1.8 min each on 16 vCPUs (Intel Xeon).", "PBEsol+U single point, 2 runs (8 atoms, 16 k-points, spin-polarised): 19 to 25 s each on 4 vCPUs (Intel Xeon).", "PBEsol+U search for the lowest filling of the orbitals (8 atoms, 16 k-points, spin-polarised, light settings): 28 s on 4 vCPUs (Intel Xeon).", "Together these used 60 vCPU-minutes."]}}